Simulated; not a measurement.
{"formula": "IrAt3", "space_group": "C2/m", "property": "spin–orbit splittings at the band edges", "method": {"name": "r²SCAN with spin–orbit coupling", "program": "dft", "known_error": "In our tests on 11 semiconductors with no atom heavier than tellurium, r²SCAN's split-off energies were typically 5% under the measured ones (in Carrier and Wei, arXiv:cond-mat/0403409), while its gaps are usually too narrow, and its spin splittings have had only one test against measurement (Sakano et al., arXiv:1205.3005)."}, "notes": ["The bands, and so the gap, were made self-consistent with spin–orbit coupling, with no atom moved.", "The crystal has an inversion, which with time reversal keeps every level twofold, so no band's spins are split.", "Coordinates of k are in the reciprocal axes of the conventional cell.", "The remaining notes are on the crystal's structure and ground state.", "Nearly all the compounds of At from which the hull is built are copies of like elements' compounds, so a missing competing phase is likelier than usual.", "Spin–orbit coupling, left out unless a result names it, is strong in At. In our r²SCAN tests it raised four astatides' formation energies by 0.2 eV per At atom, lowered KAtF₄'s by as much, and narrowed the astatides' gaps by up to 0.9 eV.", "The ground state's two gaps alone don't show whether spin–orbit coupling has inverted the bands.", "With spin–orbit coupling a gap in r²SCAN+rVV10 is usually too narrow, unless the bands are inverted, so it needn't be nearer the real one than the gap without."], "caution": "Some of these results are doubtful; see the notes after them.", "values": {"r²SCAN_gap_without_the_coupling_eV": 1.03, "r²SCAN_gap_with_the_coupling_eV": 0.4, "valence_top_at": "Γ", "conduction_bottom_at": "near k = (0.73, 0, −0.31)", "valence_spin_splitting_meV": 0, "valence_spin_splitting_coefficient_α_eV_Å": 0, "conduction_spin_splitting_meV": 0, "conduction_spin_splitting_coefficient_α_eV_Å": 0}, "structure": {"cell": {"a": 7.024, "b": 12.168, "c": 6.975, "beta": 107.86}, "sites": [["Ir", "4g", 0, 0.1666, 0], ["At", "4i", 0.2198, 0, 0.2363], ["At", "8j", 0.2464, 0.3242, 0.2335]], "relaxed_in": "r²SCAN+rVV10", "starting_structure": "a guess, made by putting other elements into another crystal's structure, with its cell estimated from like compounds, by learned potentials and a fit to DFT's volumes"}, "ground_state": {"method": "r²SCAN+rVV10", "program": "dft", "energy_above_hull_meV_per_atom": 0, "magnetic_order": "none"}, "notes_on_the_results": {"notes": ["In so narrow a gap the coupling may have inverted the bands, which this calculation doesn't check.", "Without the coupling, neither edge is a threefold level that lies clear of the other bands, so no split-off energy is given.", "The remaining notes are on the crystal's structure and ground state.", "At its size, the gap in r²SCAN+rVV10 is typically 20 to 40% too narrow, by our tests, and can be under half the real one."]}, "run_times": {"this_property": ["r²SCAN single point, 2 runs (8 atoms): 16 s (36 k-points) and 31 s (135 k-points) on 4 vCPUs (Intel Xeon).", "r²SCAN single point with band energies, 3 runs (8 atoms, 36 k-points): from 21 s (bands at 25 k-points) to 33 s (bands at 66 k-points) on 4 vCPUs (Intel Xeon), summing to 78 s.", "r²SCAN+SOC single point with band energies (8 atoms, 36 k-points, with a search for the band edges over many further k-points): 3.9 min on 16 vCPUs (AMD EPYC).", "Together these used 71 vCPU-minutes."]}}